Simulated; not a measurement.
{"material": "amorphous SiO₂/largely crystalline HfO₂ with an oxide layer of 75% Tb and 25% P", "family": "dipole layers between amorphous silica and largely crystalline hafnia", "design": {"dopant": "Tb", "codopant": "P", "share": 25}, "added_cations_1e14_per_cm2": {"P": 1.81, "Tb": 5.44}, "method": "Learned potentials made this structure. NEP89 quenched the two films, and PET-MAD relaxed them, and then, with every mass set to 25 u, melted the middle of the stack at 5000 K, held it at 3200 K for 4.5 ps, cooled it to 1400 K in 9 ps and then to 100 K, and relaxed it. r²SCAN in our DFT code at 500 eV (PAW, Γ point, dipole correction) then relaxed it for up to 12 steps, towards 0.12 eV/Å. Atoms tagged 0 stayed where the potentials put them, and those tagged 2 moved as one body. The undoped stacks' and crystalline oxides' values were calculated beforehand in our DFT code, with the same PAW files. A threshold shift is the vacuum step of a blank, which is the same stack with a layer of HfO₂, less this stack's. The learned potential is poor for open 4f shells, so it melted Y in place of Tb, and only the DFT relaxation tells the two apart. There Tb is trivalent, with its 4f electrons held in the core, so their levels are left out of the gap. In trials with P alone, no chain of bonds joined the silica to the hafnia in 3 of 16 cells. The shift of such a cell is that of two separate faces with the oxide between them, and not of a bonded gate stack.", "check_against_measurements": "This method missed its check: for six elements, differences between mean shifts were 0.32 V off, where 0.25 was allowed and predicting no change gives 0.44. That supports a large change's direction, and not its size. The other quantities are unchecked. No measured shift was compared for P. No measured shift was compared for Tb.", "limits": "There is no silicon channel, gate metal or fixed charge, and the layer was put at the interface by hand. The potentials have no explicit long-range electrostatics. PET-MAD's energies favour large dipoles more than r²SCAN's do, so it probably exaggerates differences between layers. The slab's free faces can set its gap. The melt's height is fixed by an assumed volume for each oxide, which the added thickness mostly repeats.", "note": "This is one small glass. Its step scatters from glass to glass by 0.6 to 1.2 V, depending on the layer, so only the mean of many is a prediction. A state's shares are as our DFT code divides it among the atoms, and another division would give other shares.", "caution": "Some of these results are doubtful; see the notes after them.", "zero_of_the_shifts": "The blank only adds HfO₂ to HfO₂, which should shift nothing, yet its vacuum step lies 0.26 ± 0.05 V from that of the stack with no layer, for an unknown cause. So the zero of these shifts is unsure by about that much, and those from the blank were mostly more negative than the measured ones.", "threshold_shift_of_all_cells_V": {"mean": -0.314, "standard_error": 0.079, "cells": 126, "mean_from_the_stack_with_no_layer": -0.048}, "r2SCAN": {"vacuum_step_hafnia_less_silica_eV": -0.619, "slab_gap_eV": 4.068, "highest_filled_state_shares": {"O": 0.95, "Si": 0.0, "Hf": 0.05, "Tb": 0.0, "P": 0.0}, "lowest_empty_state_shares": {"O": 0.58, "Si": 0.04, "Hf": 0.11, "Tb": 0.27, "P": 0.0}, "threshold_shift_V": -1.211, "largest_force_left_eV_per_angstrom": 0.08, "dopants": {"P": {"effective_coordination_number": 3.97, "oxygen_bond_angstrom": 1.536, "share_of_its_oxygens_on_Si": 0.0, "share_of_its_oxygens_on_Hf": 0.62}, "Tb": {"effective_coordination_number": 4.72, "oxygen_bond_angstrom": 2.246, "share_of_its_oxygens_on_Si": 0.31, "share_of_its_oxygens_on_Hf": 0.62}}, "Si_O_Si_bridges": 44, "oxygens_on_one_Si": 8, "O_O_bonds": 0}, "structure_from_the_learned_potentials": {"cell_angstrom": [10.5, 10.5, 30.0], "elements": "O O Si O O Si O O O O Si Si O Si O O Si Si Si O Si O O O Si Si O O O O Si Si O O O O Si O O O O O Si O Si Si O Si O O O O Si O O O O O O O O Si O Si Si Si O O Si O O O O O Hf O O O O O O Hf Hf Hf Hf O Hf Hf O O O O O O O Hf O Hf O O O O O O Hf O Hf Hf O O Hf O Hf O O O O O Hf Hf Hf O O Hf O O O Hf O O O Hf Hf O O Hf O O O O Hf Hf O O O Tb Tb O P O O O O O O P Tb Tb O O O Tb O O O Tb", "tags": "1001110011011110011100101001010001101000000101000011000101100111111101012112212121111221111122222121122112221122212211111111222211122122121122221111111111111111111111", "positions_angstrom": [[9.747, 8.228, 14.983], [4.109, 6.675, 7.629], [1.584, 4.051, 8.152], [7.598, 2.719, 16.964], [7.006, 2.259, 12.969], [0.133, 3.548, 10.603], [2.352, 7.379, 5.876], [8.678, 5.124, 7.769], [5.076, 2.821, 9.334], [10.47, 4.253, 12.038], [1.629, 8.667, 6.596], [9.701, 4.465, 13.449], [5.745, 5.498, 16.76], [1.342, 8.493, 9.778], [5.8, 0.462, 10.182], [1.655, 8.47, 8.223], [7.398, 9.168, 8.685], [2.955, 7.822, 12.007], [9.264, 8.845, 11.135], [4.068, 6.723, 12.511], [3.836, 0.393, 6.454], [2.869, 3.189, 7.684], [1.655, 7.775, 12.9], [0.127, 3.354, 7.988], [4.062, 5.069, 12.514], [7.943, 5.652, 6.405], [7.91, 9.407, 5.585], [10.335, 8.032, 10.247], [6.96, 10.434, 7.765], [2.494, 7.59, 10.452], [5.672, 6.67, 8.049], [6.789, 10.482, 6.144], [5.194, 10.15, 5.904], [1.375, 10.051, 10.25], [3.716, 9.286, 11.978], [5.534, 3.272, 6.81], [8.962, 7.342, 13.87], [0.074, 8.82, 6.108], [6.182, 8.06, 8.745], [6.534, 6.389, 6.718], [7.602, 4.289, 5.533], [2.514, 9.981, 6.202], [3.943, 3.288, 6.455], [3.39, 1.163, 10.58], [9.007, 8.393, 6.311], [3.399, 0.391, 12.021], [3.984, 0.674, 8.06], [2.973, 6.073, 6.623], [8.116, 2.613, 7.436], [3.692, 1.853, 5.7], [9.141, 3.618, 9.899], [1.412, 4.205, 9.806], [9.042, 3.619, 8.284], [3.614, 4.779, 5.801], [7.008, 1.477, 5.5], [2.802, 4.376, 13.184], [8.846, 6.849, 5.758], [0.367, 1.964, 10.837], [1.851, 0.714, 12.558], [8.65, 8.45, 7.909], [5.913, 5.393, 9.017], [4.587, 1.264, 9.475], [9.838, 10.233, 11.805], [0.715, 0.51, 11.368], [5.454, 4.222, 10.048], [6.793, 3.818, 12.68], [8.704, 7.974, 12.386], [6.688, 4.012, 11.07], [7.038, 2.917, 6.27], [7.968, 9.352, 10.243], [1.665, 5.462, 7.374], [4.532, 0.986, 12.966], [0.444, 6.053, 24.494], [2.84, 3.795, 16.013], [3.033, 2.41, 17.415], [8.085, 7.795, 22.485], [5.364, 0.799, 22.68], [8.659, 6.33, 17.102], [8.129, 2.543, 24.439], [4.127, 9.534, 20.758], [0.439, 2.554, 24.499], [2.811, 7.933, 20.285], [8.04, 7.799, 20.361], [10.314, 6.19, 18.559], [5.625, 6.852, 15.425], [0.437, 9.556, 24.5], [6.837, 4.294, 24.067], [7.299, 5.195, 18.113], [9.352, 9.604, 20.776], [1.041, 4.776, 19.55], [3.627, 0.659, 18.548], [9.16, 4.396, 18.633], [8.085, 4.292, 22.481], [8.129, 9.54, 24.445], [5.364, 4.299, 22.677], [1.587, 7.805, 24.071], [0.114, 0.801, 22.683], [3.022, 0.855, 20.424], [2.835, 7.81, 22.484], [4.082, 2.565, 20.899], [6.315, 3.57, 18.873], [8.085, 0.791, 22.487], [5.364, 7.802, 22.679], [1.63, 2.346, 20.246], [2.806, 4.162, 20.417], [0.112, 7.804, 22.684], [4.249, 2.55, 22.966], [6.835, 7.795, 24.07], [1.05, 7.698, 19.321], [3.538, 6.057, 20.761], [1.585, 0.804, 24.074], [8.134, 6.039, 24.44], [9.5, 2.548, 22.968], [9.19, 2.38, 20.836], [5.688, 2.547, 24.494], [2.88, 9.556, 24.444], [5.493, 4.666, 13.303], [1.616, 9.886, 20.337], [10.435, 2.982, 19.321], [8.292, 8.376, 16.51], [0.163, 9.604, 19.056], [0.473, 0.744, 15.012], [3.529, 3.986, 18.583], [8.091, 0.702, 20.29], [2.836, 4.302, 22.481], [2.885, 6.054, 24.435], [2.882, 2.557, 24.442], [9.502, 6.048, 22.968], [1.148, 6.255, 17.004], [6.878, 9.496, 20.042], [9.448, 6.429, 20.592], [9.498, 9.551, 22.971], [6.834, 0.794, 24.071], [6.213, 8.312, 16.668], [5.692, 6.048, 24.491], [4.252, 6.051, 22.962], [9.98, 6.048, 13.858], [0.114, 4.299, 22.683], [9.134, 8.309, 18.471], [9.515, 0.905, 18.8], [1.59, 4.302, 24.069], [4.248, 9.551, 22.969], [5.687, 9.547, 24.497], [2.835, 0.808, 22.487], [2.087, 9.206, 15.262], [6.441, 0.451, 12.171], [1.411, 7.189, 14.93], [6.655, 1.122, 18.743], [6.39, 2.4, 17.874], [3.82, 7.802, 18.575], [7.488, 7.229, 14.557], [8.098, 4.56, 13.28], [0.913, 10.174, 17.219], [2.693, 1.033, 15.859], [5.129, 2.216, 17.055], [1.541, 10.479, 15.819], [3.272, 5.768, 17.341], [5.22, 9.519, 18.577], [8.359, 10.279, 16.338], [4.192, 4.673, 10.943], [3.679, 6.83, 15.434], [9.461, 1.575, 16.457], [6.832, 6.591, 19.381], [10.301, 3.44, 14.524], [0.85, 2.466, 17.575], [1.943, 2.784, 14.346]]}, "structure_after_r2SCAN": {"cell_angstrom": [10.5, 10.5, 30.0], "elements": "O O Si O O Si O O O O Si Si O Si O O Si Si Si O Si O O O Si Si O O O O Si Si O O O O Si O O O O O Si O Si Si O Si O O O O Si O O O O O O O O Si O Si Si Si O O Si O O O O O Hf O O O O O O Hf Hf Hf Hf O Hf Hf O O O O O O O Hf O Hf O O O O O O Hf O Hf Hf O O Hf O Hf O O O O O Hf Hf Hf O O Hf O O O Hf O O O Hf Hf O O Hf O O O O Hf Hf O O O Tb Tb O P O O O O O O P Tb Tb O O O Tb O O O Tb", "tags": "1001110011011110011100101001010001101000000101000011000101100111111101012112212121111221111122222121122112221122212211111111222211122122121122221111111111111111111111", "positions_angstrom": [[9.436, 8.558, 14.942], [4.109, 6.675, 7.629], [1.584, 4.051, 8.152], [7.371, 3.245, 16.875], [7.15, 2.286, 12.953], [0.121, 3.64, 10.665], [2.352, 7.379, 5.876], [8.678, 5.124, 7.769], [5.009, 2.816, 9.273], [10.352, 4.437, 12.054], [1.629, 8.667, 6.596], [9.483, 4.738, 13.406], [5.498, 6.105, 16.789], [1.344, 8.551, 9.784], [5.865, 0.494, 10.128], [1.655, 8.47, 8.223], [7.398, 9.168, 8.685], [2.923, 7.787, 12.027], [9.274, 8.963, 11.121], [4.015, 6.668, 12.532], [3.836, 0.393, 6.454], [2.869, 3.189, 7.684], [1.602, 7.77, 12.89], [0.127, 3.354, 7.988], [3.985, 5.018, 12.397], [7.943, 5.652, 6.405], [7.91, 9.407, 5.585], [10.334, 8.1, 10.277], [6.96, 10.434, 7.765], [2.473, 7.624, 10.459], [5.672, 6.67, 8.049], [6.789, 10.482, 6.144], [5.194, 10.15, 5.904], [1.369, 10.129, 10.209], [3.718, 9.218, 12.038], [5.534, 3.272, 6.81], [8.666, 7.612, 13.868], [0.074, 8.82, 6.108], [6.182, 8.06, 8.745], [6.534, 6.389, 6.718], [7.602, 4.289, 5.533], [2.514, 9.981, 6.202], [3.943, 3.288, 6.455], [3.454, 1.106, 10.615], [9.007, 8.393, 6.311], [3.498, 0.335, 12.063], [3.984, 0.674, 8.06], [2.973, 6.073, 6.623], [8.116, 2.613, 7.436], [3.692, 1.853, 5.7], [9.154, 3.598, 9.901], [1.378, 4.258, 9.803], [9.042, 3.619, 8.284], [3.614, 4.779, 5.801], [7.008, 1.477, 5.5], [2.657, 4.354, 12.928], [8.846, 6.849, 5.758], [0.453, 2.091, 11.024], [1.946, 0.676, 12.579], [8.65, 8.45, 7.909], [5.913, 5.393, 9.017], [4.604, 1.251, 9.472], [9.888, 10.327, 11.788], [0.802, 0.579, 11.397], [5.413, 4.202, 9.99], [6.722, 3.786, 12.607], [8.534, 8.219, 12.358], [6.635, 3.9, 10.99], [7.038, 2.917, 6.27], [8.005, 9.46, 10.192], [1.665, 5.462, 7.374], [4.732, 0.848, 12.928], [0.208, 6.63, 24.468], [2.569, 4.24, 15.866], [2.821, 2.953, 17.314], [7.848, 8.372, 22.459], [5.128, 1.376, 22.654], [8.424, 6.844, 17.098], [7.893, 3.12, 24.413], [3.884, 10.124, 20.732], [0.203, 3.131, 24.473], [2.562, 8.529, 20.274], [7.803, 8.37, 20.347], [10.078, 6.704, 18.583], [5.349, 7.45, 15.454], [0.201, 10.133, 24.474], [6.601, 4.871, 24.04], [7.065, 5.737, 18.122], [9.118, 10.17, 20.746], [0.803, 5.311, 19.532], [3.383, 1.25, 18.536], [8.914, 4.908, 18.632], [7.849, 4.869, 22.455], [7.893, 10.117, 24.419], [5.128, 4.876, 22.65], [1.35, 8.382, 24.045], [-0.122, 1.378, 22.657], [2.763, 1.44, 20.404], [2.598, 8.388, 22.458], [3.853, 3.131, 20.865], [6.053, 4.093, 18.778], [7.848, 1.368, 22.461], [5.128, 8.379, 22.652], [1.36, 2.925, 20.332], [2.568, 4.708, 20.394], [-0.124, 8.381, 22.658], [4.013, 3.127, 22.94], [6.599, 8.372, 24.044], [0.817, 8.242, 19.306], [3.272, 6.624, 20.676], [1.348, 1.381, 24.048], [7.898, 6.616, 24.414], [9.264, 3.126, 22.942], [8.943, 2.942, 20.806], [5.452, 3.124, 24.468], [2.644, 10.133, 24.418], [5.327, 4.441, 13.164], [1.371, 10.455, 20.281], [10.215, 3.498, 19.311], [8.072, 8.88, 16.524], [-0.082, 10.142, 19.017], [0.26, 1.162, 14.953], [3.249, 4.493, 18.527], [7.869, 1.271, 20.264], [2.599, 4.879, 22.454], [2.649, 6.631, 24.409], [2.646, 3.134, 24.416], [9.266, 6.625, 22.942], [0.927, 6.751, 17.043], [6.645, 10.063, 20.039], [9.215, 6.994, 20.58], [9.262, 10.128, 22.945], [6.597, 1.371, 24.045], [6.005, 8.915, 16.634], [5.455, 6.625, 24.464], [4.016, 6.628, 22.936], [9.691, 6.326, 13.848], [-0.122, 4.876, 22.656], [8.892, 8.828, 18.472], [9.309, 1.462, 18.783], [1.353, 4.879, 24.043], [4.011, 10.128, 22.943], [5.451, 10.124, 24.471], [2.599, 1.385, 22.461], [1.798, 9.622, 15.181], [6.646, 0.451, 12.085], [1.135, 7.581, 14.953], [6.45, 1.667, 18.672], [6.168, 2.926, 17.782], [3.568, 8.406, 18.556], [7.154, 7.566, 14.455], [7.899, 4.762, 13.15], [0.721, 10.619, 17.184], [2.488, 1.432, 15.823], [4.915, 2.715, 16.959], [1.319, 10.903, 15.776], [3.068, 6.41, 17.463], [4.988, 10.136, 18.574], [8.287, 10.755, 16.394], [4.143, 4.736, 10.808], [3.412, 7.354, 15.477], [9.286, 2.151, 16.398], [6.601, 7.141, 19.376], [10.028, 3.773, 14.567], [0.663, 2.947, 17.567], [1.671, 3.088, 14.286]]}, "notes_on_the_results": {"known_limit": "Where our DFT code holds a lanthanide's 4f shell in the core, it uses pslibrary's PAW files with an added f projector. That projector was set by agreement with VASP, so a repeat in VASP isn't wholly independent. "}, "run_times": ["melt and quench of 2 cells with the learned potential PET-MAD, 64 runs (166 atoms): 2,420 to 5,360 s each on 4 vCPUs (AMD EPYC, Intel Xeon).", "r²SCAN relaxation in our DFT code, 128 runs (166 atoms): 146 to 1,028 s each on 16 vCPUs (AMD EPYC, Intel Xeon).", "HSE06 single point in our DFT code, 4 runs (166 atoms): 544 to 955 s each on 16 vCPUs (AMD EPYC, Intel Xeon)."]}